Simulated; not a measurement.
{"formula": "BaCaAuBi", "space_group": "F-43m", "property": "refractive index and optical absorption", "method": {"name": "r²SCAN with spin–orbit coupling, by independent particles, with the shift that would give HSE06's gap without the coupling, and without excitons, local fields or phonons", "program": "dft", "known_error": "In our tests it missed 15 measured gaps of compounds of Tl, Pb or Bi by 0.4 eV on average, mostly too low, and eight refractive indices were 4% too high."}, "notes": ["Each transition is smeared by 0.1 eV, which limits how well an onset is placed.", "The remaining notes are on the crystal's structure and ground state.", "Without spin–orbit coupling, the gap in r²SCAN+rVV10 of a compound of Pb, Bi or Po can be far wider than the real one, as it is in PbTe and Bi₂Te₃.", "With spin–orbit coupling a gap in r²SCAN+rVV10 is usually too narrow, so it needn't be nearer the real one than the gap without."], "caution": "Some of these results are doubtful; see the notes after them.", "structure": {"cell": {"a": 7.942}, "sites": [["Ba", "4a", 0, 0, 0], ["Ca", "4b", 0.5, 0.5, 0.5], ["Au", "4c", 0.25, 0.25, 0.25], ["Bi", "4d", 0.75, 0.75, 0.75]], "relaxed_in": "r²SCAN+rVV10", "starting_structure": "a calculated one from the Alexandria database"}, "values": {"refractive_index_at_long_wavelengths": 5.23, "electronic_permittivity": 27.3, "refractive_index_at_589_nm": 3.09, "abbe_number": null, "onset_of_direct_absorption_at_1_per_μm_eV": 0.65, "onset_above_band_gap_eV": 0.18, "onset_of_direct_absorption_at_10_per_μm_eV": 0.8, "direct_absorption_at_589_nm_per_μm": 62, "efficiency_of_an_ideal_solar_cell_0.5_μm_thick_by_direct_absorption_percent": 12.3}, "ground_state": {"method": "r²SCAN+rVV10", "program": "dft", "energy_above_hull_meV_per_atom": 84, "magnetic_order": "none"}, "notes_on_the_results": {"notes": ["No transition is moved, since without the coupling the least direct gap is already 1.03 eV, as in HSE06. The coupling narrows r²SCAN's least direct gap by 0.37 eV, to 0.65 eV. It narrows r²SCAN's band gap by 0.15 eV, and the same change turns the 0.63 eV in HSE06 into 0.47 eV.", "Up to 8 eV, the mean ε₂, smoothed by 0.1 eV, has peaks of 42 at 1.0 eV and 6.9 at 4.8 eV.", "Light of 589 nm lies above the direct gap, so the index there is the real part of a complex one, which we haven't tested and which can change fast with the wavelength. The index doesn't rise from 656 nm to 486, where it is 3.41 and 2.40, so it has no Abbe number.", "Sunlight (AM1.5G) offers 66.8 mA/cm² above the band gap of 0.47 eV, of which a film 500 nm thick on a mirror, with no reflection at its front, absorbs 61.0 by direct transitions. With only the radiative loss of a perfect absorber with that gap, a film's efficiency would be 12.3%.", "Without the coupling, by the same functional and shift, absorption would reach 1 per μm at 1.03 eV, which is 0.40 eV above its band gap of 0.63 eV; at 589 nm the absorption would be 45 per μm and the index 3.95; a film's efficiency would be 15.1%."]}, "run_times": {"this_property": ["r²SCAN single point, 2 runs (4 atoms): 7 s (4×4×4 k-mesh) and 7 s (7×7×7 k-mesh) on 4 vCPUs (AMD EPYC).", "r²SCAN single point with band energies, 5 runs (4 atoms, 6×6×6 k-mesh): from 9 s (bands at 14 k-points) to 16 s (bands at 58 k-points) on 4 vCPUs (AMD EPYC), summing to 64 s.", "HSE06 single point with band energies (4 atoms, 5×5×5 k-mesh, bands at 3 k-points): 20 s on 16 vCPUs (AMD EPYC).", "r²SCAN+SOC single point with band energies (4 atoms, 5×5×5 k-mesh, with a search for the band edges over many further k-points): 12 s on 16 vCPUs (AMD EPYC).", "r²SCAN+SOC ground state and band symmetries (4 atoms, 6×6×6 k-mesh): 14 s on 16 vCPUs (AMD EPYC).", "r²SCAN+SOC single point with independent-particle optics (4 atoms, 6×6×6 k-mesh, 30×30×30 k-mesh for the optics, 66 empty bands): 9.3 min on 16 vCPUs (AMD EPYC).", "r²SCAN single point with independent-particle optics (4 atoms, 6×6×6 k-mesh, 30×30×30 k-mesh for the optics, 33 empty bands): 74 s on 16 vCPUs (AMD EPYC).", "r²SCAN single point with independent-particle optics (4 atoms, 7×7×7 k-mesh, 33 empty bands, k·p interpolation between the k-points): 45 s on 4 vCPUs (AMD EPYC).", "Together these used 3.2 vCPU-hours."]}}